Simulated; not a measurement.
{"material": "amorphous LaAlO₃", "defect": "Co in place of Al", "method": "These results are calculated by density functional theory, in the hybrid HSE06 unless a key names another functional. The film is modelled by 6 periodic cells, with no surface, which were chosen from 8 for a low energy and a wide gap. First the learned potential PET-MAD-S 1.6 quenched them from the melt at about 60 K/ps, with springs to keep hot anions from pairing. r²SCAN then aged each by keeping whichever of over 100 local disturbances lowered it, and r²SCAN+rVV10 relaxed it to zero stress. Plain r²SCAN then relaxed its atoms once more. Each site is a random Al atom of a cell. The film only relaxes about the defect, and isn't melted or annealed with it, so an impurity that was there during growth may be bonded otherwise. Our plane-wave PAW DFT code relaxed each charge at fixed volume and spin, first in r²SCAN (500 eV) from distorted starts and from the neighbouring charges' structures, and then in HSE06 (450 eV) from the best of those, at the k-point (¼, ¼, ¼), with Γ too for the band edges. Spin–orbit coupling and zero-point motion are left out. Charged cells have Kumagai and Oba's correction, and vertical levels that of Gake et al., both in our own code, with the film's dielectric constants from perturbation theory in r²SCAN, at Γ in one to three of its cells.", "known_error": "In our tests, mostly on vacancies, H and main-group guests in oxides and nitrides, a site's thermodynamic level in HSE06 moved by 0.05 eV in VASP at the same structures (root mean square), by 0.2 in a cell four times as large, and by 0.2 with 60% more starts, which moved a mean of six sites by 0.1. Most hardly moved, and a few by 1 eV or more. Those starts moved HSE06's vertical levels by 0.4 eV, and formation energies in both HSE06 and r²SCAN by 0.2, apart from two sites in Si₃N₄. Where we compared them, HSE06's gaps of such cells lay from about 1.5 eV under measured ones (SiO₂ and AlN) to about 1 over (Nb₂O₅), so whether a level near an edge is in a real film's gap isn't settled.", "check_against_measurements": "In HSE06, eleven vertical levels in amorphous oxides were 0.9 eV from measured absorption, photoemission and detrapping energies (root mean square), which misses our bar of 0.6, though an absorption also has the attraction that these leave out. The error in a change was 1.2 eV, against 2.1 for predicting none. HSE06's thermodynamic levels in two silicate glasses failed against redox potentials in melts: under 80% of pairs were in order, and changes were worse than predicting none. A melt compensates each charge and these cells don't, and the errors follow the defect's charge, by about 1 eV for each unit.", "definitions": "A level is the Fermi level at which two relaxed charges are equal in energy, whatever barrier lies between them. A vertical level keeps the atoms of its first charge, and has no attraction between electron and hole. Each method's edges are its own highest filled and lowest empty levels of the same cell with nothing added. They can be tail states, and they and the film's own traps can lie on the miscoordinated atoms that a fast quench leaves. U is the level at which a charge gains an electron less that at which it loses one. It is given only at sites where every carrier is on or beside the defect, and the spin on the Co changes in both steps with no bond between anions made or broken, so its mean needn't be the difference of the mean levels. A carrier counts as spread if under about half of it lies in a sphere of 15 atoms' volume. So small a cell can't hold a shallow, hydrogen-like state. A state with no unpaired electron is spin-restricted. Each method has its own state of each charge, which is the lowest that it found, except that one with a spread carrier has to be 0.7 eV lower to count, and one with a carrier trapped elsewhere 0.5 eV. Charges that weren't tried can be lower, as the film itself can trap further carriers. A bond is any contact within 0.45 Å of the covalent radii's sum that no third atom bridges at over 80°. Formation energies have the Fermi level at the method's own valence edge, and exchange atoms with fcc Co and fcc Al. They leave out what the glass itself gained, where undoing the defect shows a gain. If the Co held all the change, its formal valence would be the charge plus 3. An atom's spin or share is that in its Voronoi cell.", "charges_tried": ["+1", "0", "−1", "−2"], "site": "1 of 6", "place_angstrom": [4.67, 7.02, 3.39], "bonds_of_the_Al_that_was_there_in_r2scan": "O at 1.76, O at 1.77, O at 1.77, O at 1.79 Å", "the_host_cells_atoms_by_number_of_bonds_in_r2scan": {"Al": {"4": 18, "5": 3}, "La": {"6": 6, "7": 9, "8": 5, "9": 1}, "O": {"3": 19, "4": 42, "5": 2}}, "structure_before_relaxing_made_from_the_r2scan_host": {"lattice_angstrom": [[11.308, -0.097, 0.206], [-0.097, 11.416, 0.007], [0.204, 0.007, 11.607]], "positions_angstrom": {"Al1": [1.47, 2.74, 6.25], "Al2": [2.61, 8.55, 4.9], "Al3": [5.11, 5.37, 9.05], "Al4": [10.72, 0.56, 5.37], "Al5": [3.9, 3.0, 1.41], "Al6": [9.84, 9.94, 7.42], "Al7": [2.59, 4.5, 3.79], "Al8": [10.85, 7.65, 5.43], "Al9": [9.4, 4.23, 0.49], "Al10": [3.88, 0.74, 11.05], "Al11": [4.68, 2.21, 4.29], "Al12": [1.26, 10.45, 0.66], "Al13": [3.54, 9.13, 10.35], "Al14": [1.08, 6.88, 10.67], "Al15": [7.06, 7.38, 7.76], "Al16": [10.46, 9.15, 10.4], "Al17": [0.74, 9.8, 3.15], "Al18": [0.61, 4.41, 1.35], "Al19": [3.34, 0.16, 5.91], "Al20": [7.64, 9.97, 2.11], "La21": [6.93, 4.98, 2.39], "La22": [7.05, 3.17, 10.75], "La23": [7.0, 4.27, 6.32], "La24": [4.63, 10.68, 2.52], "La25": [1.61, 1.46, 2.86], "La26": [2.09, 5.69, 7.29], "La27": [3.55, 5.96, 0.56], "La28": [10.14, 7.19, 1.77], "La29": [7.06, 10.79, 10.01], "La30": [7.03, 7.64, 11.42], "La31": [4.37, 8.85, 7.37], "La32": [9.77, 5.81, 8.59], "La33": [1.37, 3.31, 9.9], "La34": [1.24, 11.2, 8.58], "La35": [10.24, 0.76, 11.65], "La36": [6.98, 11.3, 6.13], "La37": [7.73, 7.98, 4.71], "La38": [4.73, 2.14, 8.08], "La39": [10.33, 4.53, 4.85], "La40": [9.42, 1.89, 8.11], "La41": [8.16, 1.67, 3.16], "O42": [8.83, -0.09, 1.9], "O43": [5.46, 1.11, 10.31], "O44": [1.05, 4.07, 3.05], "O45": [3.28, 5.95, 3.18], "O46": [8.37, 1.33, 10.23], "O47": [6.22, 4.05, 8.69], "O48": [2.42, 3.74, 0.78], "O49": [3.03, 7.37, 6.08], "O50": [0.83, 0.72, 0.96], "O51": [9.27, 3.98, 6.99], "O52": [4.03, 8.61, 3.82], "O53": [9.3, 4.18, 10.26], "O54": [8.14, 8.28, 2.21], "O55": [8.94, 9.78, 10.97], "O56": [5.25, 9.03, 9.96], "O57": [11.01, 3.25, 0.4], "O58": [10.76, 9.21, 8.68], "O59": [0.01, 11.2, 3.86], "O60": [0.2, 9.25, 1.59], "O61": [5.29, 3.91, 0.98], "O62": [2.28, 4.11, 5.46], "O63": [8.03, 6.43, 6.65], "O64": [5.95, 1.5, 3.35], "O65": [5.06, 2.96, 5.77], "O66": [0.86, 5.82, 9.3], "O67": [6.89, 10.2, 3.76], "O68": [5.47, 5.98, 10.64], "O69": [3.55, 4.52, 8.88], "O70": [0.3, 2.2, 5.05], "O71": [9.04, 0.99, 5.26], "O72": [10.21, 4.85, 2.09], "O73": [9.87, 6.86, 4.19], "O74": [2.8, 9.53, 8.83], "O75": [7.05, 1.78, 7.45], "O76": [2.47, 1.4, 6.81], "O77": [3.68, 3.2, 3.19], "O78": [5.31, 6.98, 1.72], "O79": [2.21, 10.49, 2.44], "O80": [11.23, 1.38, 9.61], "O81": [0.78, 3.56, 7.61], "O82": [0.45, 10.33, 10.75], "O83": [5.43, 6.63, 7.86], "O84": [3.59, 0.8, 4.32], "O85": [8.13, 3.95, 4.2], "O86": [8.21, 5.77, 0.66], "O87": [6.28, 10.05, 0.96], "O88": [6.06, 6.34, 4.24], "O89": [0.99, 5.96, 0.57], "O90": [4.71, 11.34, 6.86], "O91": [3.79, 1.29, 1.13], "O92": [8.23, 3.04, 1.16], "O93": [2.86, 1.42, 9.79], "O94": [11.26, 6.31, 6.47], "O95": [3.17, 10.48, 11.45], "O96": [10.81, 7.54, 10.97], "O97": [0.94, 8.45, 4.29], "O98": [9.76, 8.92, 5.99], "O99": [7.98, 7.35, 9.24], "O100": [2.65, 7.69, 10.85], "O101": [6.69, 8.86, 6.8], "O102": [10.95, -0.05, 6.99], "O103": [2.56, 10.01, 5.87], "O104": [8.41, 10.8, 7.94], "Co105": [4.67, 7.02, 3.39]}}, "gap_in_hse06_ev": 5.22, "gap_in_r2scan_ev": 4.06, "levels": [{"charges": "+1/0", "above_valence_edge_in_hse06_ev": 0.71, "below_conduction_edge_in_hse06_ev": 4.51, "above_valence_edge_in_r2scan_ev": 0.52}, {"charges": "0/−1", "above_valence_edge_in_hse06_ev": 2.19, "below_conduction_edge_in_hse06_ev": 3.03, "above_valence_edge_in_r2scan_ev": 1.74}, {"charges": "−1/−2", "above_valence_edge_in_hse06_ev": 4.86, "below_conduction_edge_in_hse06_ev": 0.36, "above_valence_edge_in_r2scan_ev": 3.68}], "vertical_levels": [{"from_charge": "+1", "to_charge": "0", "above_valence_edge_in_hse06_ev": 1.86, "below_conduction_edge_in_hse06_ev": 3.36}, {"from_charge": "0", "to_charge": "−1", "above_valence_edge_in_hse06_ev": 3.47, "below_conduction_edge_in_hse06_ev": 1.74}, {"from_charge": "−1", "to_charge": "0", "above_valence_edge_in_hse06_ev": 0.88, "below_conduction_edge_in_hse06_ev": 4.34}, {"from_charge": "−2", "to_charge": "−1", "above_valence_edge_in_hse06_ev": 3.41, "below_conduction_edge_in_hse06_ev": 1.81}], "u_by_charge_in_hse06_ev": {"0": 1.48, "−1": 2.67}, "states_in_hse06": [{"charge": "+1", "unpaired_electrons": 5, "carriers": "on or beside the defect", "lowest_of_the_charges_tried_at_fermi_levels": "below 0.71 eV", "formation_energy_in_r2scan_ev": 4.96, "correction_included_in_hse06_ev": 0.19, "bonds_of_the_added_Co": "O at 1.75, O at 1.77, O at 1.80, O at 1.81 Å", "atoms_with_most_spin": [{"atom": "Co105", "spin": 3.3}, {"atom": "O78", "spin": 0.49, "from_the_added_atom_angstrom": 1.8, "bonds": "Co at 1.77, La at 2.41, La at 2.65, La at 2.76 Å"}, {"atom": "O88", "spin": 0.49, "from_the_added_atom_angstrom": 1.8, "bonds": "Co at 1.75, La at 2.49, La at 2.53 Å"}, {"atom": "O45", "spin": 0.32, "from_the_added_atom_angstrom": 1.8, "bonds": "Al at 1.75, Co at 1.80, La at 2.67 Å"}], "other_minima": [{"uncorrected_energy_over_this_in_hse06_ev": 0.43, "unpaired_electrons": 3}], "unpaired_electrons_tried_in_either_method": [1, 3, 5], "starts": {"HSE06": 2, "r²SCAN": 20}, "largest_force_ev_per_angstrom": 0.019, "relaxed_positions_of_atoms_that_moved_over_0.15_angstrom": {"O55": [8.84, 9.6, 10.96]}}, {"charge": "0", "unpaired_electrons": 4, "carriers": "on or beside the defect", "lowest_of_the_charges_tried_at_fermi_levels": "above 0.71 eV and below 2.19 eV", "formation_energy_in_r2scan_ev": 5.48, "bonds_of_the_added_Co": "O at 1.80, O at 1.86, O at 1.87, O at 1.92 Å", "atoms_with_most_spin": [{"atom": "Co105", "spin": 3.12}, {"atom": "O88", "spin": 0.29, "from_the_added_atom_angstrom": 1.8, "bonds": "Co at 1.80, La at 2.41, La at 2.45, La at 3.03 Å"}, {"atom": "O78", "spin": 0.19, "from_the_added_atom_angstrom": 1.9, "bonds": "Co at 1.92, La at 2.35, La at 2.50, La at 2.52 Å"}, {"atom": "O52", "spin": 0.17, "from_the_added_atom_angstrom": 1.9, "bonds": "Al at 1.77, Co at 1.86, La at 2.47 Å"}], "unpaired_electrons_tried_in_either_method": [0, 2, 4], "starts": {"HSE06": 1, "r²SCAN": 14}, "largest_force_ev_per_angstrom": 0.024}, {"charge": "−1", "unpaired_electrons": 3, "carriers": "on or beside the defect", "lowest_of_the_charges_tried_at_fermi_levels": "above 2.19 eV and below 4.86 eV", "formation_energy_in_r2scan_ev": 7.22, "correction_included_in_hse06_ev": 0.02, "bonds_of_the_added_Co": "O at 1.95, O at 1.96, O at 1.99, O at 2.02 Å", "atoms_with_most_spin": [{"atom": "Co105", "spin": 2.7}], "unpaired_electrons_tried_in_either_method": [1, 3], "starts": {"HSE06": 1, "r²SCAN": 16}, "largest_force_ev_per_angstrom": 0.019, "relaxed_positions_of_atoms_that_moved_over_0.15_angstrom": {"O45": [3.14, 5.94, 3.12], "O52": [4.0, 8.82, 3.95], "O78": [5.47, 6.87, 1.67], "O88": [6.29, 6.18, 4.35], "O103": [2.46, 10.05, 6.0]}}, {"charge": "−2", "unpaired_electrons": 2, "carriers": "on or beside the defect", "lowest_of_the_charges_tried_at_fermi_levels": "above 4.86 eV", "formation_energy_in_r2scan_ev": 10.9, "correction_included_in_hse06_ev": 0.27, "bonds_of_the_added_Co": "O at 1.94, O at 2.12, O at 2.18, O at 2.20 Å", "atoms_with_most_spin": [{"atom": "Co105", "spin": 2.04}], "other_minima": [{"uncorrected_energy_over_this_in_hse06_ev": -0.01, "unpaired_electrons": 4, "carriers": "some trapped elsewhere in the film"}], "unpaired_electrons_tried_in_either_method": [0, 2, 4], "starts": {"HSE06": 2, "r²SCAN": 18}, "largest_force_ev_per_angstrom": 0.041, "relaxed_positions_of_atoms_that_moved_over_0.15_angstrom": {"Al2": [2.52, 8.69, 5.06], "La27": [3.6, 6.05, 0.76], "O49": [2.93, 7.47, 6.2], "O52": [3.97, 8.98, 4.12], "O78": [5.57, 6.85, 1.64], "O85": [8.22, 3.83, 4.19], "O88": [6.35, 6.04, 4.39], "O103": [2.34, 10.11, 6.08], "Co105": [4.81, 7.29, 3.65]}}]}